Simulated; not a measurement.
{"formula": "Sr2Pd6GaP", "space_group": "R-3m", "property": "optical response and colour of a metal", "method": {"name": "r²SCAN", "program": "dft", "known_error": "In our tests on 21 metals, its reflectance near 633 nm missed the measured one by 4 percentage points in the median, but by 19 to 28 in copper, TiN and AuAl₂, and in an earlier test by 38 in VN."}, "notes": ["The spectrum is that of independent particles, without local fields or spin–orbit coupling. The free electrons' damping isn't calculated, but taken as 0.1 eV. The transitions between bands are smeared by 0.1 eV, and their lifetimes, which would smooth peaks and dips, are left out.", "A reflectance is a flat surface's at normal incidence, and the colour is that of its mirror reflection in daylight. They and ε are means over polarisations. The film is free-standing and has that mean ε, and the sunlight is AM1.5G. The sphere is far smaller than the wavelength, and a value for a range is a mean over photon energy."], "caution": "Some of these results are doubtful; see the notes after them.", "structure": {"cell": {"a": 6.385, "c": 17.276}, "sites": [["Sr", "6c", 0, 0, 0.2783], ["Pd", "18h", 0.1431, 0.8569, 0.1114], ["Ga", "3a", 0, 0, 0], ["P", "3b", 0, 0, 0.5]], "relaxed_in": "r²SCAN", "starting_structure": "a calculated one from the Alexandria database"}, "values": {"unscreened_plasma_energy_of_free_electrons_eV": null, "polarisation_of_plasmon_and_onset": "none, as they are those of the mean ε", "lowest_plasmon_eV": null, "interband_onset_eV": null, "reflectance_percent": {"450 nm": 49, "550 nm": 49, "633 nm": 50, "650 nm": 50}, "permittivity_at_633_nm": {"ε1": 0.9, "ε2": 17}, "interband_ε2": {"0.5 eV": 52, "0.75 eV": 55, "1 eV": 35, "1.25 eV": 26, "1.5 eV": 19, "2 eV": 16, "3 eV": 11, "5 eV": 4.6}, "colour_CIELAB": {"L*": 75, "a*": 2, "b*": 0, "C*": 2}, "sunlight_absorbed_by_an_opaque_piece_percent": 46, "daylight_through_a_10_nm_film_percent": 30, "width_of_hyperbolic_range_eV": 0.0, "absorption_of_a_small_sphere_in_water_um2_per_um3": {"400 to 700 nm": 19, "700 to 1350 nm": 6.1}, "mean_interband_ε2_from_800_to_2500_nm": 38}, "ground_state": {"method": "r²SCAN", "program": "dft", "energy_above_hull_meV_per_atom": 38, "magnetic_order": "none"}, "notes_on_the_results": {"notes": ["In this method it is a semimetal, whose few free carriers depend on how the Fermi level is smeared. Their plasma energy comes out about 1.0 eV (1.0 across c and 0.9 along c), which is too rough to count as a value, and the plasmon gets none either.", "Up to 8 eV, the mean ε₂ of the transitions between bands has a local peak of 61 at 0.6 eV. It is already over 1 at 0.3 eV, the lowest energy that is looked at, so no onset is given.", "At 633 nm, by axis, ε is −1.5 + 15i across c and 5.6 + 19i along c. Depending on the polarisation, it reflects 51% across c and 49% along c, a contrast of 2 points.", "Between 0.5 and 5 eV, a small sphere of it in water absorbs with its most prominent peak at 3.88 eV, where its cross-section for each volume is 74 μm² per μm³ and ε is −1.4 + 4.4i. The sphere's plasmon needs ε₁ near −3.5 and a small ε₂.", "From 0.83 eV to 2.53 eV, ε₁ is negative for one polarisation and positive for another, and that is the widest of several such stretches. But to count as hyperbolic it has to be larger in size than ε₂ in both, and no such range is 0.05 eV wide. Within that stretch it comes nearest at 1.40 eV, where ε is −5.8 + 21i across c and 8.3 + 21i along c.", "The remaining notes are on the crystal's structure and ground state.", "The ground state's bands, in r²SCAN, touch or overlap only slightly, and that functional can close a real gap."]}, "run_times": {"this_property": ["r²SCAN single point with independent-particle optics (10 atoms, 7×7×7 k-mesh, 173 bands, k·p interpolation between the k-points): 2.3 min on 4 vCPUs (AMD EPYC)."]}}